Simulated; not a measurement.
{"material": "amorphous Zr₄₂Ta₃₀Ca₂₀Mg₈", "family": "amorphous metals", "design": {"base": "Zr", "second": "Ta", "second_percent": 30, "third": "Ca", "third_percent": 20, "fourth": "Mg", "fourth_percent": 8}, "nominal_atomic_percent": {"Ca": 20.0, "Mg": 8.0, "Ta": 30.0, "Zr": 42.0}, "method": "One cell of this glass, which learned potentials quenched from the melt and DFT then relaxed. One cell's values scatter about the glass's. So fast a quench leaves more disorder than a real glass has, and the composition may really crystallise or unmix. VASP then calculated the cells in r²SCAN at one k-point, without spin. A cell counts as relaxed if no force is over 0.15 eV/Å. For the moduli, our DFT code relaxed the atoms of this cell further, to a tolerance of 0.01 eV/Å, in r²SCAN at one k-point, at VASP's volume and with spin treated as in VASP. No atom moved by more than 0.09 Å. Our DFT code then relaxed the atoms again under each of six strains, at ±1%. A cell gives no moduli if an atom then moves by over 0.15 Å. One k-point is coarse for a metal, so a finer mesh could move the moduli either way. The moduli are Voigt's averages, an upper bound. Neighbours are counted within the mean of their solid-angle shells, and their means are over the atoms. The mean bond length averages each kind of bond's median. The formation energy is from the elements' crystals and molecules, whose runs had their own cutoff and k-meshes, with no correction.", "check_against_measurements": {"summary": "Against measurements on amorphous metals, this method's mean error, and its root-mean-square error in a change, were: density 3% high and 9% (31 cases); Young's modulus 9% low and 17% (58 cases, and 2 with no value). Over amorphous materials of all sorts, they were 1% high and 2% for 50 bond lengths, and 1% high and 13% for 53 coordination numbers. No formation energy or thermal conductivity was compared. Magnetisations were compared almost only for alloys rich in Fe, Co and Ni. The spins start parallel, so a dilute alloy can keep a moment here and really be no ferromagnet, as Co₄₅Y₅₅ did, with 0.12 T. Moduli for which DFT relaxed the atoms under strain, as here, weren't compared with measurements. In those that were, a learned potential proposed how the atoms shift, which relaxes them less fully, and so gives stiffer values. So this record's method is probably further below measured moduli, on average, than that comparison shows.", "properties": {"density": {"bar": "missed, with an error in a change of 9%, against a bar of 5.5% and 80% for predicting no change", "least_change_taken_as_resolved": "10%"}, "Young's modulus": {"bar": "unchecked", "least_change_taken_as_resolved": "22%"}}}, "caution": "Some of these results are doubtful; see the notes after them.", "atoms_in_the_cell": {"Ca": 20, "Mg": 8, "Ta": 30, "Zr": 42}, "density_g_per_cm3": 6.763, "youngs_modulus_gpa": 43.421, "mean_coordination": 12.2, "mean_bond_length_angstrom": 3.264, "formation_energy_ev_per_atom": 0.24, "bulk_modulus_gpa": 51.563, "shear_modulus_gpa": 15.968, "failures": [], "structure_from_the_learned_potential": {"cubic_cell_side_angstrom": 13.723, "positions_angstrom": {"Ca": [[3.535, 11.244, 2.652], [4.877, 10.659, 6.346], [10.788, 6.104, 6.414], [0.375, 9.717, 11.789], [11.475, 7.778, 12.952], [2.224, 11.117, 8.789], [4.762, 5.31, 6.21], [1.328, 5.987, 7.218], [4.375, 7.999, 3.876], [3.869, 9.548, 12.856], [4.903, 8.353, 9.087], [1.078, 12.169, 0.52], [10.354, 9.94, 10.5], [7.779, 8.52, 5.666], [11.204, 9.913, 5.031], [1.236, 9.664, 5.139], [12.866, 8.775, 8.389], [12.545, 6.977, 3.059], [12.284, 10.324, 1.73], [7.409, 5.597, 8.836]], "Mg": [[1.92, 5.784, 3.518], [8.128, 4.35, 5.541], [10.617, 6.3, 9.695], [1.63, 8.659, 1.684], [2.262, 6.72, 10.698], [9.352, 8.358, 2.593], [6.646, 10.403, 2.903], [8.333, 8.59, 8.854]], "Ta": [[4.444, 1.584, 11.396], [2.355, 1.56, 13.262], [9.805, 13.304, 9.625], [5.869, 13.627, 6.999], [12.302, 2.155, 10.484], [9.092, 13.35, 0.431], [8.264, 12.089, 11.567], [11.747, 13.459, 1.756], [6.618, 5.101, 0.274], [0.154, 3.349, 13.122], [2.424, 3.62, 1.455], [8.336, 2.525, 0.336], [1.986, 2.772, 7.335], [0.474, 1.414, 1.611], [6.594, 11.416, 13.679], [11.518, 0.739, 7.92], [4.202, 1.962, 5.81], [8.707, 0.593, 7.115], [13.463, 1.334, 6.034], [12.243, 1.89, 3.561], [6.944, 9.502, 11.61], [0.61, 0.69, 8.657], [11.332, 2.353, 0.804], [10.685, 2.625, 5.905], [11.954, 5.079, 0.26], [12.963, 4.11, 5.139], [7.565, 3.564, 2.588], [5.095, 13.143, 4.472], [13.449, 4.118, 2.27], [6.77, 0.506, 12.716]], "Zr": [[6.951, 3.519, 11.459], [0.988, 6.055, 0.105], [4.155, 4.015, 9.41], [10.506, 4.305, 3.265], [7.886, 12.291, 5.21], [9.344, 11.762, 2.655], [1.579, 2.8, 10.404], [13.18, 0.597, 12.642], [9.381, 1.247, 3.098], [4.078, 6.189, 1.103], [12.68, 12.5, 10.023], [2.477, 13.509, 6.022], [10.293, 4.127, 11.966], [6.643, 0.113, 2.043], [8.292, 6.834, 11.876], [3.361, 4.346, 12.391], [4.227, 13.193, 13.681], [9.084, 10.065, 13.66], [6.725, 8.061, 0.548], [13.162, 5.224, 11.062], [6.373, 2.695, 7.705], [7.499, 11.621, 8.641], [3.685, 0.8, 8.745], [9.743, 1.238, 11.853], [2.086, 13.331, 11.148], [7.053, 0.773, 9.774], [6.859, 1.687, 4.824], [9.633, 2.836, 8.987], [5.347, 6.601, 11.86], [11.224, 12.075, 12.651], [12.771, 3.56, 8.12], [4.728, 3.86, 3.316], [11.031, 13.294, 5.043], [5.18, 2.553, 0.483], [13.307, 12.192, 6.909], [7.007, 6.168, 3.092], [10.227, 11.634, 7.466], [1.659, 2.774, 4.301], [5.283, 12.151, 10.918], [0.29, 13.054, 3.795], [3.414, 0.95, 2.72], [9.187, 5.687, 0.931]]}}, "structure_relaxed_by_dft": {"cubic_cell_side_angstrom": 13.605, "positions_angstrom": {"Ca": [[3.437, 11.099, 2.613], [4.901, 10.479, 6.281], [10.671, 6.141, 6.289], [0.417, 9.361, 11.643], [11.226, 7.759, 12.785], [2.26, 10.944, 8.751], [4.756, 5.407, 6.139], [1.357, 6.037, 7.19], [4.489, 7.958, 3.74], [3.836, 9.369, 12.815], [4.748, 8.226, 9.03], [1.078, 11.976, 0.326], [10.232, 9.736, 10.274], [7.868, 8.628, 5.559], [11.309, 9.855, 4.994], [1.335, 9.509, 5.176], [12.768, 8.587, 8.321], [12.486, 6.939, 3.097], [12.268, 10.146, 1.669], [7.304, 5.604, 8.699]], "Mg": [[1.971, 5.622, 3.63], [8.086, 4.246, 5.605], [10.484, 6.211, 9.541], [1.638, 8.531, 1.768], [2.269, 6.604, 10.539], [9.329, 8.322, 2.597], [6.615, 10.368, 2.839], [8.023, 8.641, 8.746]], "Ta": [[4.44, 1.688, 11.243], [2.32, 1.534, 13.068], [9.678, 13.362, 9.512], [5.662, 13.531, 6.89], [12.15, 2.141, 10.334], [8.992, 13.21, 0.39], [8.206, 11.929, 11.374], [11.641, 13.303, 1.666], [6.577, 5.095, 0.434], [0.128, 3.294, 12.966], [2.43, 3.52, 1.433], [8.312, 2.555, 0.312], [1.943, 2.826, 7.243], [0.475, 1.293, 1.563], [6.52, 11.354, 13.525], [11.36, 0.821, 7.855], [4.113, 2.001, 5.753], [8.541, 0.681, 7.026], [13.311, 1.283, 6.019], [12.177, 1.81, 3.525], [6.868, 9.433, 11.504], [0.534, 0.765, 8.595], [11.282, 2.34, 0.85], [10.573, 2.595, 5.836], [11.957, 5.157, 0.274], [12.879, 4.067, 5.136], [7.565, 3.446, 2.589], [5.076, 12.94, 4.392], [13.365, 4.04, 2.244], [6.734, 0.543, 12.575]], "Zr": [[6.919, 3.527, 11.365], [1.035, 6.052, 0.041], [4.087, 4.075, 9.307], [10.49, 4.237, 3.229], [7.829, 12.252, 5.139], [9.343, 11.627, 2.68], [1.531, 2.846, 10.229], [12.922, 0.579, 12.467], [9.351, 1.182, 3.138], [3.973, 6.064, 1.183], [12.49, 12.354, 9.974], [2.471, 13.35, 6.018], [10.344, 4.116, 11.922], [6.612, 0.231, 1.991], [8.214, 6.623, 11.777], [3.21, 4.286, 12.271], [4.239, 13.166, 0.11], [9.004, 10.078, 13.567], [6.801, 7.979, 0.605], [13.071, 5.349, 10.962], [6.175, 2.685, 7.641], [7.312, 11.635, 8.513], [3.611, 0.807, 8.692], [9.728, 1.231, 11.831], [1.95, 13.225, 11.021], [6.946, 0.831, 9.677], [6.657, 1.742, 4.723], [9.497, 2.878, 8.977], [5.339, 6.389, 11.77], [11.15, 11.813, 12.477], [12.62, 3.645, 8.036], [4.734, 3.851, 3.266], [10.939, 13.169, 5.064], [5.144, 2.595, 0.417], [13.141, 12.051, 7.004], [7.129, 6.062, 3.2], [9.978, 11.504, 7.404], [1.563, 2.491, 4.248], [5.162, 12.068, 10.894], [0.349, 12.86, 3.808], [3.426, 0.953, 2.792], [9.164, 5.654, 0.999]]}}, "notes_on_the_results": {"known_limit": "A later test found that the cells of amorphous Zr₄₂Ta₃₀Ca₂₀Mg₈ have partly unmixed. On average, Ca is 45% of the atoms in a cell's richer half and 2% in the other, where a random mix would give about 27% and 13%. The means over the cells may therefore depend on their size, and needn't be a uniform film's."}, "run_times": ["tight r²SCAN relaxation in our DFT code, 6 runs (100 atoms): 61 to 219 s each on 16 vCPUs (AMD EPYC, Intel Xeon).", "r²SCAN relaxations in our DFT code at a strain of each sign, 29 runs (100 atoms): 79 to 402 s each on 16 vCPUs (AMD EPYC, Intel Xeon)."]}